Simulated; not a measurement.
{"formula": "BaMgCuGe2", "space_group": "I-4m2", "property": "orbital make-up of the electronic states", "method": {"name": "r²SCAN, with Löwdin's projections of the states", "program": "our DFT code", "known_error": "In our tests on 61 crystals, our DFT code and VASP agreed within 0.05 eV on a centre and 1 point on a share nine times in ten, but another choice of orbitals often changes a share by 10 to 60% of itself, and typically moves a centre by 0.1 eV, or by 0.3 for an early metal's d and 0.7 for a metal's p."}, "notes": ["Our DFT code projects the states on free atoms' orbitals, made orthogonal by Löwdin's method, and our own script averages over energy, so counts and shares are approximate.", "A shell's centre is the mean energy of the middle 80% of its filled states, over all its element's atoms, and its marks are the means around their 10% and 90% points. Its count includes its share of the bonds, so a formally empty shell has one too.", "Energies are from the Fermi level, and states are counted down to −12 eV, or −17 for Ba 5p, Ge 4s and Ge 4p. A shell may have gaps between its marks, so its centre is a mean and needn't be a level. Weight in a distant band can pull a mark far out, and the centre too.", "Densities of states are of both spins, and are converged to about 5%, except beside narrow peaks and in dips. Those at the Fermi level are averaged over about 0.1 eV, so beside a steep edge they take in its tail.", "The rest of the states lies in shells that aren't named, such as most elements' outer s, or in no orbital, as between the atoms. Most metals' empty p shells aren't projected on, so their neighbours' counts and shares take in part of that weight.", "The empty d shell of Ba is projected on for the shares, and not for the counts.", "The d shell of Ba is wide enough to take in part of the neighbours' states, so its weight at the Fermi level can be too high.", "These states are calculated without spin–orbit coupling, which would split Ba 5p."], "structure": {"cell": {"a": 4.493, "c": 10.978}, "sites": [["Ba", "2a", 0, 0, 0], ["Mg", "2c", 0, 0.5, 0.25], ["Cu", "2d", 0, 0.5, 0.75], ["Ge", "4e", 0, 0, 0.3816]], "relaxed_in": "r²SCAN", "starting_structure": "a calculated one from the Alexandria database"}, "values": {"filled_shells": {"Ba 5p": {"electrons_per_atom": 6.0, "centre_eV": -13.29, "lower_mark_eV": -13.5, "upper_mark_eV": -12.2}, "Cu 3d": {"electrons_per_atom": 9.8, "centre_eV": -2.7, "lower_mark_eV": -3.2, "upper_mark_eV": -1.8}, "Ge 4s": {"electrons_per_atom": 1.6, "centre_eV": -8.31, "lower_mark_eV": -9.7, "upper_mark_eV": -4.4}, "Ge 4p": {"electrons_per_atom": 3.7, "centre_eV": -2.22, "lower_mark_eV": -5.3, "upper_mark_eV": -0.6}}, "states_at_the_fermi_level_per_eV_per_atom": 0.28, "mean_states_per_eV_per_atom_in_ranges_from_the_fermi_level": {"−1.5 to 0 eV": 0.57, "−0.3 to 0 eV": 0.32, "0 to 0.3 eV": 0.27, "0 to 1.5 eV": 0.28}, "shares_at_the_fermi_level_percent": {"Ge 4p": 61, "Ba 5d": 18, "Cu 3d": 9, "Ge 4s": 3, "the rest": 9}, "states_at_the_fermi_level_per_eV_per_atom_of_its_element": {"Ba 5d": 0.25, "Cu 3d": 0.12, "Ge 4s": 0.02, "Ge 4p": 0.43}}, "ground_state": {"method": "r²SCAN", "program": "our DFT code", "energy_above_hull_meV_per_atom": 55, "magnetic_order": "none"}, "notes_on_the_results": {"notes": ["Within 1.5 eV of the Fermi level the density of states, per eV and atom and averaged over about 0.1 eV, is highest (0.94) at −1.45 eV. Within 1.5 eV of the Fermi level it is lowest (0.14) at +0.65 eV."]}, "run_times": {"this_property": ["Our DFT code, r²SCAN single point with density of states, 2 runs (5 atoms, 9×9×9 k-mesh, 16×16×16 k-mesh for the density of states): 56 to 57 s each on 4 vCPUs (AMD EPYC).", "Of these, the runs added for the analysis of the shells (methods run: r²SCAN) used 3.7 vCPU-minutes.", "Of these, the runs added for the analysis of the Fermi level (methods run: r²SCAN) used 3.8 vCPU-minutes.", "A calculation may also rest on runs that weren't added for it."]}}